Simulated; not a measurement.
{"formula": "MnFe2F6", "space_group": "P4_2/mnm", "property": "altermagnetism and spin splitting", "method": {"name": "r²SCAN+U (U = 1.7 eV on Mn and 2.5 eV on Fe)", "program": "dft", "known_error": "Its classing of a given order agreed with a second analysis for all 137 antiferromagnets in our tests, and r²SCAN overstated the largest splitting by 40% in the one metal that we set against photoemission (Yang et al., arXiv:2405.12575)."}, "notes": ["A mean splitting is over a k-mesh with points where symmetry allows no splitting, which in our tests made it typically 5% too low, and can hide most of a small one.", "The remaining notes are on the crystal's structure and ground state.", "In our tests on five chlorides and bromides, the gap in r²SCAN with a U was up to 1.5 eV too narrow. We have tested no fluoride, whose gap may be several eV too narrow.", "r²SCAN+U can choose the wrong magnetic order, or give one to a crystal that really has none."], "structure": {"cell": {"a": 4.768, "c": 9.95}, "sites": [["Mn", "2a", 0, 0, 0], ["Fe", "4e", 0, 0, 0.3334], ["F", "4f", 0.3071, 0.3071, 0], ["F", "8j", 0.2986, 0.2986, 0.3322]], "relaxed_in": "r²SCAN+U (U = 1.7 eV on Mn and 2.5 eV on Fe)", "starting_structure": "a calculated one from the Alexandria database"}, "values": {"is_altermagnet": true, "largest_spin_moment_within_a_sphere_μB": 4.22, "wave_type": "d", "mean_splitting_in_the_top_1_eV_of_filled_states_eV": 0.046, "mean_splitting_in_the_bottom_1_eV_of_empty_states_eV": 0.019, "largest_splitting_in_those_filled_states_eV": 0.374, "is_clearly_below_other_sorts_of_order": true, "best_other_order_less_best_altermagnet_meV_per_magnetic_atom": 3.6}, "ground_state": {"method": "r²SCAN+U", "program": "dft", "energy_above_hull_meV_per_atom": 2, "magnetic_order": "antiferromagnetic"}, "notes_on_the_results": {"notes": ["In the calculated order, spins are parallel out to 3.32 Å, and opposed in all of the Fe–Mn pairs at 3.76 Å and in all of the Fe–Fe pairs at 3.76 Å. The real crystal's pattern can be another.", "It is an altermagnet, of d-wave type. No translation or inversion takes one spin's atoms to the other's, but a fourfold screw rotation does. So the two spins' bands are split, with a sign that changes across two surfaces through Γ. Of the orders that were searched, the best that isn't an altermagnet lies 7.1 meV per Mn or Fe atom higher. That compares the best order of each sort on the structure and k-points of the search's rougher runs, and so leaves out what each gains by relaxing. An order that alternates from cell to cell is no altermagnet. For each of the 5 distinct ways to double the cell, the one that is most like this order was also run, with no atom moved from this order's own relaxed structure. The lowest of those, which alternates across the (001) planes, lies 3.6 meV per Mn or Fe atom higher. The energy that is given for the best other order counts the lowest of the doubled cells too.", "The splittings leave out spin–orbit coupling, and are between each band and the same band of the other spin at its k-point. The largest splitting found in the top 1 eV of the filled states is 0.37 eV, between −1.24 and −0.87 eV from the valence top, at a point near k = (0.25, 0.25, 0.17). Bands are paired in order of energy, which understates a splitting where they cross. Here k is in the reciprocal axes of the conventional cell."]}, "run_times": {"this_property": ["r²SCAN+U single point, 6 runs (spin-polarised): from 13 s (18 atoms, 128 k-points) to 32 s (36 atoms, 64 k-points) on 16 vCPUs (AMD EPYC), summing to 2.2 min."]}}